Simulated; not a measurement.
{"formula": "InHCl", "space_group": "I4/mmm", "property": "spin–orbit splittings at the band edges", "method": {"name": "r²SCAN with spin–orbit coupling", "program": "dft", "known_error": "In our tests on 11 semiconductors with no atom heavier than tellurium, r²SCAN's split-off energies were typically 5% under the measured ones (in Carrier and Wei, arXiv:cond-mat/0403409), while its gaps are usually too narrow, and its spin splittings have had only one test against measurement (Sakano et al., arXiv:1205.3005)."}, "notes": ["The bands, and so the gap, were made self-consistent with spin–orbit coupling, with no atom moved.", "The crystal has an inversion, which with time reversal keeps every level twofold, so no band's spins are split.", "Coordinates of k are in the reciprocal axes of the conventional cell.", "The remaining notes are on the crystal's structure and ground state.", "The gap in r²SCAN+rVV10 is typically 20 to 30% too narrow, by our tests."], "values": {"r²SCAN_gap_without_the_coupling_eV": 3.09, "r²SCAN_gap_with_the_coupling_eV": 3.07, "valence_top_at": "zone-boundary point k = (0.5, 0, 0.5)", "conduction_bottom_at": "near k = (0.41, 0, 0.02)", "valence_spin_splitting_meV": 0, "valence_spin_splitting_coefficient_α_eV_Å": 0, "conduction_spin_splitting_meV": 0, "conduction_spin_splitting_coefficient_α_eV_Å": 0}, "structure": {"cell": {"a": 4.221, "c": 16.441}, "sites": [["In", "4e", 0, 0, 0.139], ["H", "4e", 0, 0, 0.4773], ["Cl", "4e", 0, 0, 0.3099]], "relaxed_in": "r²SCAN+rVV10", "starting_structure": "a calculated one from the Alexandria database"}, "ground_state": {"method": "r²SCAN+rVV10", "program": "dft", "energy_above_hull_meV_per_atom": 36, "magnetic_order": "none"}, "notes_on_the_results": {"notes": ["Without the coupling, neither edge is a threefold level that lies clear of the other bands, so no split-off energy is given.", "The remaining notes are on the crystal's structure and ground state.", "The crystal's relaxation began in space group P-1 with 6 atoms in the primitive cell, and ended within 0.03 Å of the higher symmetry of space group I4/mmm."]}, "run_times": {"this_property": ["r²SCAN single point, 2 runs (6 atoms): 5 s (72 k-points) and 19 s (280 k-points) on 4 vCPUs.", "r²SCAN single point with band energies, 3 runs (6 atoms, 72 k-points): from 8 s (bands at 76 k-points) to 22 s (bands at 198 k-points) on 4 vCPUs, summing to 40 s.", "r²SCAN+SOC single point with band energies (6 atoms, 72 k-points, with a search for the band edges over many further k-points): 17 s on 16 vCPUs (Intel Xeon).", "Together these used 8.8 vCPU-minutes."]}}